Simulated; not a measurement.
{"property": "core-level binding energies and their shifts (XPS)", "surface": "TiN(111), with a full layer of O in the places of the next N, and H on one O in three", "species": "Hf(NMe2)4 (tetrakis(dimethylamido)hafnium), after a reaction on the surface. It has become C8H27HfN4 (with H3 from the slab, bonded to the surface's O). Within the slab 3 O–H bonds opened.", "structure_from": "r²SCAN+rVV10 in our DFT code relaxed it, after a search with a learned potential. That search was for the whole adsorbate and met this product on the way, so other products may lie lower, and the barrier to it wasn't calculated. In that functional it lies at -3.11 eV from the clean slab and the free adsorbate.", "series": ["Core levels of the products of the adsorption of compounds of Hf on TiN(111), with a full layer of O in the places of the next N, and H on one O in three, changing the ligands", "Core levels of the products of the adsorption of the compounds M(NMe2)4 on TiN(111), with a full layer of O in the places of the next N, and H on one O in three, changing the central atom M", "Core levels of the products of the adsorption of Hf(NMe2)4 on the metals, nitrides and oxides that meet in selective deposition, changing the surface", "Core levels of the products of the adsorption of Hf(NMe2)4 on TiN(111), changing how the surface is ended"], "slab": "The slab was cut from the bulk crystal, with 7 atomic layers, of which 4 are Ti. The lowest 3 are held at the bulk's places. A held layer of O covers its back. Its pattern was then repeated in a wider cell. Here its cell has 84 Ti, 67 N, 42 O, 31 H, Hf and 8 C in all, on 1.62 nm², which makes 0.62 of the added species per nm². The full, ordered layer is an idealised ending.", "definition": "A binding energy is the energy that takes one electron out of that atom's core shell, with the other electrons relaxed and the nuclei held, as in the main line of an X-ray photoelectron spectrum (XPS). It counts from the Fermi level. For a shift from a gas, the clean face's work function is added. A shift is this line less the other, so that a positive one is a higher binding energy. Its initial-state part is the change in the depth of the shell's Kohn–Sham level without a hole, and its final-state part is the rest, which is negative where the hole is better screened. Satellites, multiplets and vibrations are left out.", "method": "Plane-wave PAW DFT in VASP 6.6.1, in r²SCAN, RPBE and PBEsol, all on that one structure, with a cutoff of 450 eV, real-space projectors, Gaussian smearing of 0.15 eV, a shifted 3×3 mesh, and the Coulomb kernel cut off across the vacuum. The PAW files are Ti_sv, N_GW, O, H, Hf_sv_GW and C. Each energy is the difference of two self-consistent total energies, with and without the hole (ΔSCF). The hole is spherical and has no spin, and the rest of the core is frozen. The runs have no spin. The electron goes to the Fermi level. Our own classical correction, for a charge and its mirror image with the calculated dipole, takes out the repulsion of the hole's periodic images. Charges are Bader's, from critic2, and count the hole's own. They're only a rough guide to a shift, since a hole makes its atom's basin swell, and the border between two atoms of one element moves easily. So a species' gain of Bader electrons overstates what the hole draws from the slab, most of all where its atom is bonded to the surface. A bond here is a distance within about 0.4 Å of the sum of two covalent radii.", "scale": "The calculation gives only differences, so each functional is made to match one measured line of each element, which no shift depends on: Hf 4f7/2 at 14.2 eV from the Fermi level in hafnium (as given by the X-Ray Data Booklet); N 1s at 405.52 eV in NH3 gas (as given by Jana and Herbert, 2023); C 1s at 290.84 eV in CH4 gas (as given by Wang and Chong, 2025); O 1s at 539.9 eV in H2O gas (as given by Ozaki et al., 2016); Ti 2p3/2 at 453.8 eV from the Fermi level in titanium (as given by the X-Ray Data Booklet).", "known_errors": "Our lab check was on faces of metals, clean and with atoms or small molecules. r²SCAN missed 19 measured shifts of the substrate's own top atoms by 0.07 eV on average, or 20% of their mean size (RPBE by 0.06 eV and PBEsol by 0.06 eV), and by 0.1 at most, and had the right sign in 15 of the 15 of 0.2 eV or more. It missed 34 binding energies by 0.20 eV on average, or 0.05% (RPBE by 0.26 eV and PBEsol by 0.27 eV), and by 0.7 at most. In a change of those from one species or surface to another it missed by 0.29 eV, or 23% of the changes' mean size. That met our own marks. It had no case like this one, with such a species on this sort of substrate, so these values' errors may be larger. A transition metal's own line in a compound is less sure: r²SCAN missed 6 measured shifts of Ti, Cr, Fe and Co between gases by 0.45 eV on average, or 18% (HSE06 by 0.30 eV). The scale of Hf and Ti is set in a metallic crystal, and carries over to other materials less well. On such scales r²SCAN's binding energies of gases were off from measurements by -0.1 to +0.1 eV for Sn, -1.2 to -0.3 eV for Ti, -1.1 to -0.3 eV for Cr, +0.3 to +0.4 eV for Fe and +0.2 to +0.9 eV for Co (at most 0.3%), and no other element was tested. A distance between such a line and another element's has that error too, and shifts between like compounds should be surer. On the molecules by which we chose the PAW files, r²SCAN's shifts differed on average from those of all-electron PySCF, whose whole core relaxes, by 0.04 eV for Hf (2%; 3 molecules; 0.25 eV in the final-state part alone), 0.04 eV for N (1%; 8 molecules; 0.02 eV in the final-state part alone), 0.05 eV for C (1%; 10 molecules; 0.03 eV in the final-state part alone), 0.03 eV for O (2%; 8 molecules; 0.05 eV in the final-state part alone) and 0.09 eV for Ti (3%; 3 molecules; 0.10 eV in the final-state part alone). In tests on Al, Cu or Ru, a line moved by 0.02 eV on average and 0.07 at most with the holes twice as far apart, at the same coverage (6 holes, in PBEsol); by 0.01 eV on average and 0.02 at most with a finer k-mesh (6 holes, in PBEsol); by 0.04 eV on average and 0.14 at most with a cutoff of 600 eV and exact projectors (6 holes, in r²SCAN). At the top of a tall species the holes' distance moved one by 0.11 eV. No thicker slab of a metal was tested. No shift of a surface species from a free molecule was checked against measurements, and such a one also has the error of the face's vacuum level. The lines are for this coverage, and include the field of the species in the other cells. In three PBEsol tests outside metals, a quarter of the coverage moved a line by 0.14 to 0.37 eV, or 14 to 27% of the species' change to the vacuum level. A line also depends on its structure: bonds 0.02 Å shorter moved one molecule's Hf 4f by 0.22 eV.", "substrate": {"about": "Its own lines are of a hole in a supercell of 128 atoms of the bulk crystal, at the slab's calculated lattice. The scales' crystals have lattices of their own, so even a pure metal's line can differ a little from the one that sets its scale.", "binding_energy_eV": {"Ti 2p3/2": {"r²SCAN": 454.73, "RPBE": 454.75, "PBEsol": 454.76}, "N 1s": {"r²SCAN": 397.22, "RPBE": 397.22, "PBEsol": 397.43}}, "clean_face's_work_function_eV": {"r²SCAN": 3.48, "RPBE": 3.35, "PBEsol": 3.56}, "work_function_with_the_species_in_r²SCAN_eV": 2.09}, "lines": [{"line": "Hf 4f7/2", "atom": "Hf1", "which_is": "Hf in C8H27HfN4, bonded to 4 N, and to O of the surface", "atoms_like_it_with_itself": 1, "bond_lengths_ang": {"N": [2.08, 2.19, 2.2, 2.24], "surface O": [2.05]}, "height_over_the_clean_face's_outermost_heavy_atom_ang": 2.2, "binding_energy_eV": {"r²SCAN": 17.06, "RPBE": 16.86, "PBEsol": 16.7}, "shifts": [{"from": "free Hf(NMe2)4's Hf bonded to 4 N", "eV": {"r²SCAN": 0.35, "RPBE": 0.2, "PBEsol": 0.34}, "initial-state_part_in_r²SCAN_eV": 2.94, "final-state_part_in_r²SCAN_eV": -2.59}], "in_r²SCAN": {"bader_charge_without_and_with_the_hole_e": [2.46, 2.21], "species'_gain_of_bader_electrons_with_the_hole": 1.04, "correction_for_the_hole's_images_already_included_eV": 0.0}}, {"line": "N 1s", "atom": "N2", "which_is": "N in C8H27HfN4, bonded to H, 2 C and Hf", "atoms_like_it_with_itself": 3, "bond_lengths_ang": {"H": [1.1], "C": [1.48, 1.48], "Hf": [2.19]}, "hydrogen_bonds": ["donated to O, 1.40 Å from the H"], "height_over_the_clean_face's_outermost_heavy_atom_ang": 2.3, "doubt": "With a hole in every cell the work function is under 2 eV, so the species probably draws too many electrons. In one such test, putting the holes twice as far apart cut those by 30%, and the line by 0.11 eV.", "binding_energy_eV": {"r²SCAN": 400.98, "RPBE": 400.96, "PBEsol": 400.95}, "shifts": [{"from": "the substrate's own line", "eV": {"r²SCAN": 3.76, "RPBE": 3.74, "PBEsol": 3.51}, "initial-state_part_in_r²SCAN_eV": 1.89, "final-state_part_in_r²SCAN_eV": 1.87}, {"from": "free Hf(NMe2)4's N bonded to 2 C and Hf", "eV": {"r²SCAN": 1.5, "RPBE": 1.41, "PBEsol": 1.38}, "initial-state_part_in_r²SCAN_eV": 2.77, "final-state_part_in_r²SCAN_eV": -1.27}], "in_r²SCAN": {"bader_charge_without_and_with_the_hole_e": [-1.29, -1.22], "species'_gain_of_bader_electrons_with_the_hole": 0.51, "range_of_the_like_atoms'_initial-state_shifts_from_this_one_eV": [-0.04, 0.03], "correction_for_the_hole's_images_already_included_eV": -0.04}}, {"line": "C 1s", "atom": "C3", "which_is": "C in C8H27HfN4, bonded to 3 H and N", "atoms_like_it_with_itself": 8, "bond_lengths_ang": {"H": [1.09, 1.09, 1.09], "N": [1.48]}, "height_over_the_clean_face's_outermost_heavy_atom_ang": 2.6, "doubt": "With a hole in every cell the work function is under 2 eV, so the species probably draws too many electrons. In one such test, putting the holes twice as far apart cut those by 30%, and the line by 0.11 eV.", "binding_energy_eV": {"r²SCAN": 287.33, "RPBE": 287.2, "PBEsol": 287.14}, "shifts": [{"from": "free Hf(NMe2)4's C bonded to 3 H and N (the mean of 8 such atoms, at 290.92 eV in r²SCAN, which lie from 290.85 to 290.98)", "eV": {"r²SCAN": -0.11, "RPBE": -0.29, "PBEsol": -0.2}, "initial-state_part_in_r²SCAN_eV": 1.44, "final-state_part_in_r²SCAN_eV": -1.55}], "in_r²SCAN": {"bader_charge_without_and_with_the_hole_e": [0.27, -0.84], "species'_gain_of_bader_electrons_with_the_hole": 0.6, "range_of_the_like_atoms'_initial-state_shifts_from_this_one_eV": [-0.17, 0.3], "correction_for_the_hole's_images_already_included_eV": -0.02}}, {"line": "N 1s", "atom": "N4", "which_is": "N in C8H27HfN4, bonded to 2 C and Hf", "atoms_like_it_with_itself": 1, "bond_lengths_ang": {"C": [1.44, 1.45], "Hf": [2.08]}, "height_over_the_clean_face's_outermost_heavy_atom_ang": 4.3, "doubt": "With a hole in every cell the work function is under 2 eV, so the species probably draws too many electrons. In one such test, putting the holes twice as far apart cut those by 30%, and the line by 0.11 eV. The hole draws much of an electron from the slab, although it lies over 4 Å above the surface. That state may be weak in a spectrum, whose main line would then lie higher.", "binding_energy_eV": {"r²SCAN": 399.67, "RPBE": 399.55, "PBEsol": 399.66}, "shifts": [{"from": "the substrate's own line", "eV": {"r²SCAN": 2.45, "RPBE": 2.33, "PBEsol": 2.23}, "initial-state_part_in_r²SCAN_eV": 0.69, "final-state_part_in_r²SCAN_eV": 1.76}, {"from": "free Hf(NMe2)4's N bonded to 2 C and Hf", "eV": {"r²SCAN": 0.19, "RPBE": 0.0, "PBEsol": 0.09}, "initial-state_part_in_r²SCAN_eV": 1.57, "final-state_part_in_r²SCAN_eV": -1.38}], "in_r²SCAN": {"bader_charge_without_and_with_the_hole_e": [-1.27, -1.19], "species'_gain_of_bader_electrons_with_the_hole": 0.7, "correction_for_the_hole's_images_already_included_eV": -0.06}}, {"line": "O 1s", "atom": "O5", "which_is": "surface O bonded to 3 Ti, and to Hf of the species", "atoms_like_it_with_itself": 1, "bond_lengths_ang": {"Ti": [2.18, 2.19, 2.19], "species Hf": [2.05]}, "height_over_the_clean_face's_outermost_heavy_atom_ang": 0.2, "doubt": "With a hole in every cell the work function is under 2 eV, so the species probably draws too many electrons. In one such test, putting the holes twice as far apart cut those by 30%, and the line by 0.11 eV.", "binding_energy_eV": {"r²SCAN": 531.38, "RPBE": 531.24, "PBEsol": 531.42}, "in_r²SCAN": {"bader_charge_without_and_with_the_hole_e": [-1.35, -0.85], "correction_for_the_hole's_images_already_included_eV": -0.01}}, {"line": "O 1s", "atom": "O6", "which_is": "surface O bonded to 3 Ti", "atoms_like_it_with_itself": 3, "bond_lengths_ang": {"Ti": [2.0, 2.01, 2.03]}, "hydrogen_bonds": ["accepted from N, 1.42 Å from the H"], "height_over_the_clean_face's_outermost_heavy_atom_ang": -0.1, "doubt": "With a hole in every cell the work function is under 2 eV, so the species probably draws too many electrons. In one such test, putting the holes twice as far apart cut those by 30%, and the line by 0.11 eV.", "binding_energy_eV": {"r²SCAN": 530.55, "RPBE": 530.41, "PBEsol": 530.61}, "in_r²SCAN": {"bader_charge_without_and_with_the_hole_e": [-1.28, -0.82], "range_of_the_like_atoms'_initial-state_shifts_from_this_one_eV": [-0.05, 0.01], "correction_for_the_hole's_images_already_included_eV": 0.0}}], "agreement_of_the_functionals": {"shifts_whose_sign_they_agree_on": 5, "shifts_whose_sign_they_disagree_on": 0, "other_shifts_within_0.1_eV_of_zero_in_one_or_more": 1, "their_mean_span": "0.19 eV, or 13% of the shifts' mean size"}, "clean_face's_top_atoms'_binding_energies_in_r²SCAN_eV": ["O bonded to H and 3 Ti, 0.0 Å deep: 532.67", "N bonded to 6 Ti, 2.3 Å deep: 397.35", "O bonded to 3 Ti, 0.1 Å deep: 530.14"], "structure": {"about": "In Å, with z along the outward normal. The atoms with lines are numbered, and the rest of the species and the slab's nearest atoms follow.", "cell_ang": [[13.688, 0.0, 0.0], [-6.844, 11.855, 0.0], [0.0, 0.0, 26.0]], "atoms": ["Hf1 0.00 0.00 0.00", "N2 1.44 1.65 0.08", "C3 2.07 -2.45 0.43", "N4 -0.28 0.05 2.06", "O5 -0.26 0.02 -2.03", "O6 0.72 -2.80 -2.33", "H 0.64 -2.38 -0.97", "H -2.47 0.54 -0.98", "H 1.52 1.91 -0.99", "C 0.87 2.89 0.67", "C 2.86 1.49 0.45", "H 0.76 2.78 1.75", "H 1.53 3.73 0.44", "H -0.09 3.10 0.21", "H 3.44 2.31 0.02", "H 3.24 0.56 0.02", "H 2.98 1.49 1.53", "C -3.06 -0.64 0.49", "N -2.19 0.47 0.04", "C -2.59 1.80 0.55", "H -4.10 -0.32 0.44", "H -2.94 -1.46 -0.22", "H -2.82 -0.98 1.49", "H -2.20 2.55 -0.14", "H -2.22 1.99 1.55", "H -3.68 1.88 0.54", "N 0.67 -2.09 0.09", "C -0.28 -3.02 0.73", "H 2.75 -1.74 -0.05", "H 2.30 -3.43 0.02", "H 2.21 -2.45 1.51", "H -1.28 -2.85 0.33", "H -0.01 -4.05 0.48", "H -0.29 -2.88 1.81", "C -1.21 0.22 3.15", "C 1.03 -0.20 2.63", "H -2.22 0.41 2.80", "H -1.24 -0.68 3.79", "H -0.92 1.06 3.80", "H 1.80 -0.34 1.86", "H 1.37 0.64 3.26", "H 1.05 -1.10 3.26", "O 1.70 2.29 -2.33", "O -3.18 0.60 -2.33", "Ti 2.04 -3.94 -3.30", "Ti -0.94 -3.37 -3.31", "Ti 1.07 -1.09 -3.36", "Ti -1.88 -0.56 -3.36", "Ti 0.05 1.74 -3.36", "O -2.19 -2.22 -2.28", "O -1.23 2.83 -2.28", "O 2.65 -0.52 -2.26", "O 4.63 1.72 -2.31", "O 3.65 -3.35 -2.30", "N 0.40 -4.48 -4.53", "N -0.58 -1.66 -4.53", "N 2.35 -2.23 -4.53", "Ti 3.03 1.13 -3.33", "Ti -2.86 2.31 -3.32", "O -1.23 -5.05 -2.30", "O 1.71 -5.61 -2.30", "O -5.13 -1.66 -2.30", "N -1.55 1.16 -4.53", "N 1.37 0.59 -4.53", "O -4.15 3.41 -2.30", "Ti 2.03 4.01 -3.30"]}, "run_times": ["the ground state of a slab in VASP, in PBEsol and then RPBE and then r²SCAN (233 atoms): 18,740 s on 32 vCPUs (AMD EPYC).", "a core hole of a slab in VASP, in PBEsol and then RPBE and then r²SCAN, 6 runs (233 atoms): 11,300 to 19,828 s each on 32 vCPUs (AMD EPYC, Intel Xeon)."]}